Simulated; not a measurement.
{"formula": "CaSn2Se3", "space_group": "Immm", "property": "Seebeck coefficient against doping and temperature", "of": {"carriers": "holes"}, "method": {"name": "Boltzmann equation at a constant relaxation time, on HSE06's bands with spin–orbit coupling, as our own script fitted them to its levels and r²SCAN's", "program": "The DFT code and BoltzTraP2 26.3.1", "known_error": "In our tests on 16 doped crystals with gaps under 1 eV in r²SCAN, it missed 66 measured coefficients by 20 μV/K in the median, and nine in ten by under 70."}, "notes": ["BoltzTraP2 interpolated the bands from 610 k-points that symmetry leaves distinct, and misses further points near the edges by about 1 meV.", "Each mass is that of one parabolic band with as many holes and the same conductivity or Seebeck coefficient. Those are of the holes alone, and count the undoped crystal's own among them.", "The values without an axis are for grains of all orientations side by side.", "While one sign of carrier conducts, the coefficient depends on how the relaxation time changes with energy, and not on its length. The second set of values has scattering in proportion to the density of states, which in doped crystals missed measurements by more, nearly always falling short, and sometimes had the wrong sign.", "Doping only moves the Fermi level in the static crystal's bands, which is crude at 10²¹ per cm³. Phonon drag and polarons are left out, and whether the crystal can be so doped or so heated isn't calculated."], "caution": "Some of these results are doubtful; see the notes after them.", "structure": {"cell": {"a": 4.226, "b": 5.968, "c": 12.741}, "sites": [["Ca", "2a", 0, 0, 0], ["Sn", "4i", 0, 0, 0.3342], ["Se", "2d", 0.5, 0, 0.5], ["Se", "4j", 0.5, 0, 0.1629]], "relaxed_in": "r²SCAN+rVV10", "starting_structure": "a calculated one from the Alexandria database"}, "values": {"net_doping_per_cm3": [1e+18, 1e+19, 1e+20, 1e+21], "seebeck_coefficient_microvolt_per_K": {"300 K": [333, 154, 50, null], "600 K": [435, 246, 109, 76], "900 K": [373, 323, 173, 97]}, "seebeck_coefficient_with_scattering_by_density_of_states_microvolt_per_K": {"300 K": [274, 104, 11, null], "600 K": [365, 176, 32, 2], "900 K": [368, 230, 64, 7]}, "seebeck_coefficient_by_axis_microvolt_per_K": {"a": {"300 K": [333, 154, 53, null], "600 K": [438, 250, 118, 60], "900 K": [383, 329, 178, 82]}, "b": {"300 K": [333, 154, 50, null], "600 K": [436, 246, 108, 84], "900 K": [369, 324, 175, 105]}, "c": {"300 K": [332, 152, 47, null], "600 K": [431, 241, 103, 52], "900 K": [380, 312, 158, 73]}}, "conductivity_over_relaxation_time_1e18_per_ohm_m_s": {"300 K": [0.18, 1.7, 13, null], "600 K": [0.15, 1.5, 12, 74], "900 K": [0.17, 1.3, 11, 70]}, "conductivity_over_relaxation_time_by_axis_1e18_per_ohm_m_s": {"a": {"300 K": [0.1, 0.95, 7.2, null], "600 K": [0.087, 0.84, 7.0, 45], "900 K": [0.098, 0.74, 6.4, 42]}, "b": {"300 K": [0.35, 3.3, 25, null], "600 K": [0.3, 2.9, 23, 150], "900 K": [0.33, 2.5, 21, 140]}, "c": {"300 K": [0.087, 0.82, 5.7, null], "600 K": [0.073, 0.7, 5.4, 26], "900 K": [0.077, 0.58, 4.7, 24]}}, "undoped_seebeck_coefficient_microvolt_per_K": {"600 K": 52, "900 K": 31}, "undoped_seebeck_coefficient_with_scattering_by_density_of_states_microvolt_per_K": {"600 K": 351, "900 K": 262}, "undoped_seebeck_coefficient_by_axis_microvolt_per_K": {"a": {"600 K": 125, "900 K": 42}, "b": {"600 K": 22, "900 K": 19}, "c": {"600 K": 102, "900 K": 72}}, "undoped_conductivity_over_relaxation_time_1e18_per_ohm_m_s": {"600 K": 0.0052, "900 K": 0.1}, "undoped_conductivity_over_relaxation_time_by_axis_1e18_per_ohm_m_s": {"a": {"600 K": 0.0027, "900 K": 0.059}, "b": {"600 K": 0.011, "900 K": 0.21}, "c": {"600 K": 0.0024, "900 K": 0.045}}, "undoped_carriers_of_each_sign_per_cm3": {"600 K": 1.9e+16, "900 K": 4.5e+17}, "fermi_level_below_the_valence_band_top_eV": {"300 K": [-0.03, 0.04, 0.22, null], "600 K": [-0.13, 0.0, 0.19, 0.49], "900 K": [-0.25, -0.07, 0.15, 0.47]}, "conductivity_mass_in_electron_masses": {"300 K": [0.16, 0.17, 0.22, null], "600 K": [0.18, 0.19, 0.24, 0.38], "900 K": [0.22, 0.22, 0.26, 0.4]}, "seebeck_mass_in_electron_masses": {"300 K": [0.29, 0.29, 0.37, null], "600 K": [0.32, 0.33, 0.43, 1.3], "900 K": [0.4, 0.42, 0.54, 1.2]}, "highest_power_factor_over_relaxation_time_1e10_W_per_m_K2_s": {"300 K": 19, "600 K": 43, "900 K": 67}, "doping_at_that_power_factor_per_cm3": {"300 K": 9e+20, "600 K": 9e+20, "900 K": 8e+20}, "seebeck_coefficient_at_that_power_factor_microvolt_per_K": {"300 K": 52, "600 K": 81, "900 K": 105}, "with_a_coefficient_of_at_least_100_microvolt_per_K": {"highest_power_factor_over_relaxation_time_1e10_W_per_m_K2_s": {"300 K": 4.0, "600 K": 16}, "doping_at_that_power_factor_per_cm3": {"300 K": 1e+19, "600 K": 1e+20}, "seebeck_coefficient_at_that_power_factor_microvolt_per_K": {"300 K": 129, "600 K": 100}}, "gap_of_these_bands_eV": 0.72}, "ground_state": {"method": "r²SCAN+rVV10", "program": "dft", "energy_above_hull_meV_per_atom": 54, "magnetic_order": "none"}, "notes_on_the_results": {"notes": ["The bands are r²SCAN's, corrected by a fit to HSE06's own levels at 47 k-points. Near the edges the fit misses a point that is left out of it by about 2 meV, on average.", "The bands have a gap of 0.72 eV, against a gap of 0.56 eV in r²SCAN with spin–orbit coupling. HSE06 was made self-consistent on a thin k-mesh, which can widen a narrow gap by about 0.05 eV.", "Within 0.3 eV of their top, the valence bands have maxima at a point near k = (0, 0.55, 0.01) (2 valleys). Here k is in the reciprocal axes of the conventional cell. Valleys with a barrier of under 15 meV between them count as one.", "The undoped crystal's own electrons and holes change the coefficient by 10 μV/K or more up to 10¹⁸ per cm³ at 900 K, and the second set's often at heavier doping and lower temperature too. Those values hang on the gap, and on giving electrons and holes the same relaxation time.", "The undoped values hang on the gap, and the coefficient above all on the assumption that electrons and holes have the same relaxation time. At 600 K they hold only for a perfect crystal, since a real one's defects can outnumber so few carriers. At 300 K the gap is too wide for the sums to give them.", "A null Seebeck coefficient at one doping is where the Fermi level would lie over 0.5 eV beyond the gap, which wasn't calculated.", "The highest power factor is sought among the dopings of 10¹⁷ to 10²¹ per cm³ that give the coefficient the carriers' own sign, and leave the Fermi level within 0.5 eV of the gap. At 300 and 600 K its coefficient is under 100 μV/K in size, so the carriers' own conduction of heat would leave a poor thermoelectric.", "The remaining notes are on the crystal's structure and ground state.", "At its size, the gap in r²SCAN+rVV10 is typically 20 to 40% too narrow, by our tests, and can be under half the real one."]}, "run_times": {"this_property": ["r²SCAN single point, 2 runs (6 atoms): 7 s (64 k-points) and 9 s (243 k-points) on 4 vCPUs (AMD EPYC).", "r²SCAN single point with band energies, 5 runs (6 atoms, 64 k-points): from 6 s (bands at 22 k-points) to 10 s (bands at 80 k-points) on 4 vCPUs (AMD EPYC), summing to 37 s.", "r²SCAN+SOC single point with band energies, 6 runs (6 atoms, 64 k-points): from 7 s (bands at 50 k-points) to 22 s (bands at 126 k-points) on 16 vCPUs, summing to 90 s.", "r²SCAN+SOC single point with band energies (6 atoms, 64 k-points, bands at 11 k-points): 21 s on 4 vCPUs (Intel Xeon).", "Gaussian-process model of a hybrid's correction to the bands, 3 runs: 2 s each on 4 vCPUs (AMD EPYC), summing to 6 s.", "HSE06+SOC single point with band energies, 2 runs (6 atoms, 32 k-points, light settings): 76 s (bands at 20 k-points) and 98 s (bands at 16 k-points) on 16 vCPUs (Intel Xeon).", "BoltzTraP2, band interpolation and Boltzmann transport (6 atoms, 5 bands, 610 irreducible k-points): 24 s on 4 vCPUs (AMD EPYC).", "BoltzTraP2, band interpolation and search for valleys (6 atoms, 5 bands, 610 irreducible k-points): 16 s on 4 vCPUs (AMD EPYC).", "Together these used 78 vCPU-minutes."]}}